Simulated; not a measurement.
{"formula": "K2NaCa2TiSi7O19(OH)", "space_group": "P-1", "property": "effective masses", "method": {"name": "r²SCAN without spin–orbit coupling or phonons, as the bare bands' conductivity masses, averaged over each edge's carriers at 300 K", "program": "The DFT code and BoltzTraP2 26.3.1"}, "notes": ["A carrier's mass is the harmonic mean over directions.", "The distance to the next band is the least at one k-point, among the states within 0.1 eV of the edge.", "A density-of-states mass gives the effective density of states at 300 K, and can lie under the conductivity mass where a band isn't parabolic.", "Values are capped at 50 mₑ. A heavier mass is only rough, and the interpolation's noise can make it far too light.", "Coordinates of k are in the reciprocal axes of the conventional cell.", "The remaining notes are on the crystal's structure and ground state.", "In a wide-gap oxide of Ti, V, Nb, Ta, Mo or W, the gap in r²SCAN is typically 0 to 15% below the measured edge of absorption, by our tests."], "caution": "Some of these results are doubtful; see the notes after them.", "values": {"electron_mass_mₑ": "over 50", "electron_masses_by_direction_mₑ": {"along c": "over 50", "along a": "over 50", "normal to the ac plane": "over 50"}, "electron_density_of_states_mass_mₑ": 18, "effective_density_of_conduction_states_at_300_K_per_cm3": 2e+21, "conduction_bottom_at": "zone-boundary point k = (0.5, 0, −0.5)", "distance_to_the_next_conduction_band_eV": 0.31, "hole_mass_mₑ": 23, "hole_masses_by_direction_mₑ": {"along a": 8.6, "along c": "over 50", "normal to the ac plane": "over 50"}, "hole_density_of_states_mass_mₑ": 13, "effective_density_of_valence_states_at_300_K_per_cm3": 1.1e+21, "valence_top_at": "zone-boundary point k = (0.5, −0.5, 0.5)", "distance_to_the_next_valence_band_eV": 0.0}, "structure": {"cell": {"a": 7.067, "b": 10.408, "c": 12.172, "alpha": 92.67, "beta": 90.61, "gamma": 99.13}, "sites": [["K", "2i", 0.218, 0.3361, 0.0982], ["K", "2i", 0.2733, 0.5513, 0.6514], ["Na", "2i", 0.3893, 0.0219, 0.8909], ["Ca", "2i", 0.0886, 0.8795, 0.4069], ["Ca", "2i", 0.4096, 0.1247, 0.5799], ["Ti", "2i", 0.1022, 0.9863, 0.0999], ["H", "2i", 0.2993, 0.7409, 0.8284], ["Si", "2i", 0.0039, 0.3163, 0.8181], ["Si", "2i", 0.1259, 0.8695, 0.6916], ["Si", "2i", 0.1965, 0.3159, 0.4156], ["Si", "2i", 0.2659, 0.6029, 0.3508], ["Si", "2i", 0.2805, 0.7244, 0.0094], ["Si", "2i", 0.4239, 0.1284, 0.2992], ["Si", "2i", 0.4323, 0.31, 0.8137], ["O", "2i", 0.0039, 0.7242, 0.656], ["O", "2i", 0.0503, 0.9194, 0.8067], ["O", "2i", 0.0585, 0.8349, 0.2144], ["O", "2i", 0.068, 0.5933, 0.2766], ["O", "2i", 0.0895, 0.6439, 0.0651], ["O", "2i", 0.1181, 0.0986, 0.986], ["O", "2i", 0.126, 0.9659, 0.5932], ["O", "2i", 0.1876, 0.2574, 0.5336], ["O", "2i", 0.2324, 0.368, 0.8307], ["O", "2i", 0.239, 0.475, 0.4256], ["O", "2i", 0.27, 0.6725, 0.8805], ["O", "2i", 0.2894, 0.8785, 0.0271], ["O", "2i", 0.3046, 0.7317, 0.4276], ["O", "2i", 0.3348, 0.0826, 0.1799], ["O", "2i", 0.3419, 0.836, 0.7172], ["O", "2i", 0.3672, 0.2721, 0.3381], ["O", "2i", 0.3778, 0.0299, 0.3962], ["O", "2i", 0.4093, 0.1678, 0.7613], ["O", "2i", 0.4379, 0.5836, 0.2641], ["O", "2i", 0.4679, 0.6737, 0.0627]], "relaxed_in": "r²SCAN", "starting_structure": "a measured one from the Crystallography Open Database"}, "ground_state": {"method": "r²SCAN", "program": "dft", "energy_above_hull_meV_per_atom": 0, "magnetic_order": "none"}, "notes_on_the_results": {"notes": ["The conduction band comes within 0.02 eV of its bottom at the zone-boundary point k = (0.5, −0.5, 0.5) too.", "Electrons, whose edge lies at the zone-boundary point k = (0.5, 0, −0.5): 310 mₑ along c, 15000 along a and 37000 normal to the ac plane, with a harmonic mean of 890. Their band comes within 0.02 eV of that edge at the zone-boundary point k = (0.5, −0.5, 0.5), where the gap counts as direct. Their density-of-states mass, with all bands and valleys, is 18.3 mₑ. At the edge's own wavevector, the next band lies 0.31 eV higher. Among the states within 0.1 eV of the edge, that vertical distance is no smaller.", "Holes, whose edge lies at the zone-boundary point k = (0.5, −0.5, 0.5): 8.60 mₑ along a, 94 along c and 320 normal to the ac plane, with a harmonic mean of 23.1. Their density-of-states mass, with all bands and valleys, is 12.7 mₑ. At the edge's own wavevector, the next band lies 0.02 eV lower. Among the states within 0.1 eV of the edge, that vertical distance falls to zero."], "on_the_method": {"known_error": "We have no test on bands as narrow as its electrons' and holes', whose masses depend strongly on the functional, and whose real carriers often hop as small polarons."}}, "run_times": {"this_property": ["r²SCAN single point with band energies, 5 runs (68 atoms, 12 k-points): from 13 s (bands at 1 k-point) to 4.9 min (bands at 320 k-points) on 16 vCPUs, summing to 12 min.", "BoltzTraP2, band interpolation and Boltzmann transport (68 atoms, 14 bands, 105 irreducible k-points): 4 s on 4 vCPUs (AMD EPYC).", "Together these used 3.2 vCPU-hours."]}}